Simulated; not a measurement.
{"formula": "Cu4AgSn", "space_group": "F-43m", "property": "plasma frequency and Fermi velocity", "method": {"name": "r²SCAN", "program": "The DFT code and BoltzTraP2 26.3.1", "known_error": "In our tests on 28 metals, its plasma frequencies missed the measured ones by 13% in the median and were mostly too high, most of all in the magnets Fe and FeSn, at 1.7 and 2.6 times the measured."}, "notes": ["BoltzTraP2 interpolated the bands from 511 irreducible k-points. The sums over the Fermi surface are at 300 K, without spin–orbit coupling. The plasma frequency is Drude's, unscreened. All electrons are taken to have one mean free path λ, which isn't calculated. Correlations that make electrons heavier are left out.", "The remaining notes are on the crystal's structure and ground state.", "r²SCAN puts grey tin, the reference for Sn, about 0.1 eV per atom too far below white tin, the metal (against the real difference in Mehl et al., arXiv:2010.07168). So a metal's formation energy can be about 0.1 eV too high for each Sn atom, as our fit to measured intermetallics also finds, with a wide scatter. That changes its energy above the hull only where elemental Sn is a competing phase."], "values": {"plasma_frequency_eV": 6.71, "rms_fermi_velocity_1e5_m_per_s": 7.93, "resistivity_times_mean_free_path_1e-16_ohm_m2": 9.34}, "structure": {"cell": {"a": 6.981}, "sites": [["Cu", "16e", 0.6253, 0.6253, 0.6253], ["Ag", "4a", 0, 0, 0], ["Sn", "4c", 0.25, 0.25, 0.25]], "relaxed_in": "r²SCAN", "starting_structure": "a calculated one from the Alexandria database"}, "ground_state": {"method": "r²SCAN", "program": "dft", "energy_above_hull_meV_per_atom": 51, "magnetic_order": "none"}, "notes_on_the_results": {"notes": ["On their own k-mesh, these sums have 0.39 states per eV and atom at the Fermi level."]}, "run_times": {"this_property": ["r²SCAN single point with band energies, 6 runs (6 atoms, 8×8×8 k-mesh): from 9 s (bands at 45 k-points) to 21 s (bands at 320 k-points) on 4 vCPUs (AMD EPYC), summing to 95 s.", "r²SCAN single point with band energies (6 atoms, 8×8×8 k-mesh, bands at 511 k-points): 14 s on 16 vCPUs (AMD EPYC).", "BoltzTraP2, band interpolation and Boltzmann transport, 4 runs (6 atoms, 4 bands): from 11 s (45 irreducible k-points) to 16 s (220 irreducible k-points) on 4 vCPUs (AMD EPYC), summing to 54 s.", "Together these used 14 vCPU-minutes."]}}